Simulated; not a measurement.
{"molecule": "Zr(OMe)4(CO)", "what": "How carbonyltetramethoxozirconium ionises, takes up an electron and breaks into ions, in the gas", "formula": "C5H12O5Zr", "ligands": {"OMe": "methoxo", "CO": "carbonyl"}, "about": "Each species is calculated as one molecule in vacuum, in its lowest form found. Molecules are chosen to fill series, and some have never been made.", "series": ["The ions of Zr(CO)X4, in the gas", "The ions of Zr(OMe)4L (L neutral), in the gas", "Ions by the loss of X from Zr(CO)X4, in the gas", "Ions by the loss of OMe from Zr(OMe)4L (L neutral), in the gas", "Ions by the loss of CO from Zr(CO)X4, in the gas", "Ions by the loss of L from Zr(OMe)4L (L neutral), in the gas"], "method": {"program": "PySCF 2.15.1, with density fitting. Our own code converges most of its orbitals, by direct minimisation, moves the atoms, and does some of its sums in a faster order.", "structures": "Relaxed in ωB97X-D3(BJ) and def2-TZVP (def2-SVP on C and H past 12 atoms), with core potentials beyond Kr, and with diffuse s and p functions for an anion. Differences of its forces gave the harmonic vibrations. Hirshfeld's charges and spins rest on spherical, spin-restricted Hartree–Fock atoms in their ground configurations, with fractional fillings.", "search": "A neutral's shapes, conformers and spins were searched with the learned potential OrbMol-v2, and then with DFT. Each ion was relaxed in its likely spins, first in def2-SVP, from the neutral's structure, from forms that the potential proposed and, with up to 8 atoms, from stretched and bent ones. It's the lowest form that any start reached, even if its bonds changed. Other isomers weren't searched for, and may lie lower.", "energies": "Differences of single points on those structures, with all electrons and scalar relativity (X2C), in x2c-TZVPPall with diffuse s, p and d functions (on H, x2c-TZVPall with a diffuse s). Each electronic state is the lowest found in ωB97X-D3(BJ), and the other methods start from it. Open shells are unrestricted, and so is a singlet where that was found to lower it. The main method is ωB97M-V, whose VV10 term is added after convergence, and B2GP-PLYP is a double hybrid. Each species has the spin that is lowest in ωB97M-V, unless all three other functionals put another lower. PBE0, and r²SCAN more so, tend to spread a hole or an extra electron too widely, which makes such ions too stable. An anion counts only if it holds its electron, in ωB97M-V and at its own structure, since the energy of one that doesn't depends on the basis.", "shared_terms": "Every method's value includes the same spin–orbit shift, from two-component X2C with Boettger's screening, in a split-valence basis, with 30% exact and 70% non-collinear Slater exchange, whose spin part is scaled where a transition metal's spin would otherwise change. In tests that scaling itself lowered a state by up to 0.14 eV (2% of an ionisation energy), and which states had it isn't recorded. The shift can also miss much of a degenerate level's lowering, which matters most in small radicals of heavy metals. Adiabatic values and thresholds are for 0 K, with the same unscaled zero-point energies. Vertical ones have none. An affinity is positive where the anion lies below the neutral.", "neutrals_whose_search_was_refined_in_PBE0-D3(BJ)_in_dft": ["Zr(OMe)4(CO)", "OCH3", "Zr(OMe)4", "CO"]}, "checks_against_measurements": ["On 24 measured vertical ionisation energies of transition metals' compounds (d⁰ and d¹⁰ halides and oxides, metallocenes and two carbonyls), ωB97M-V is off by a mean of 0.22 eV (2.3%), which passes the limit of 5% that was set beforehand, as do its trends. It had no case like this one, so this counts as unchecked.", "On 23 measured adiabatic ionisation energies of transition metals' compounds (small oxides, carbonyls, Cp compounds and three monofluorides), ωB97M-V is off by a mean of 0.22 eV (2.9%), which passes the limit of 5% that was set beforehand, as do its trends. It had no case like this one, so this counts as unchecked.", "On 36 measured adiabatic electron affinities of transition metals' compounds (mostly oxides and carbonyls, with only two halides), ωB97M-V is off by a mean of 0.20 eV (9.8%), which passes the limit of 12% that was set beforehand, as do its trends. It had no case like this one, so this counts as unchecked.", "On 14 measured vertical detachment energies (two thirds of them of metal halides' closed-shell anions), ωB97M-V is off by a mean of 0.13 eV (2.7%), but that is too few to judge. It gave no value for 1 more. Its mean signed error is -2.0%, and its largest is 0.22 eV. Its differences between related molecules are 17% off, and 5 of the 5 that are clearly not zero have the right sign. The other methods' mean errors are PBE0-D3(BJ) 11.1% on 14, r²SCAN-D4 15.0% on 14, B2GP-PLYP-D3(BJ) 5.4% on 14, CCSD(T) 1.2% on 14.", "On 16 measured thresholds of dissociative ionisation (of halomethanes, three hydrides and three carbonyls), ωB97M-V is off by a mean of 0.25 eV (2.1%), which passes the limit of 3% that was set beforehand, as do its trends. It had no case like this one, so this counts as unchecked.", "Vertical affinities and the other thresholds have no check of their own."], "check_of_the_search": "120 of these molecules, of up to 25 atoms, were drawn at random and calculated again from other starts, with twice the search. Of 63 main-group ones, 59 kept their ionisation energies and adiabatic affinity within 0.05 eV (about 0.5% of an ionisation energy), and in 1 a value changed by over 0.2 eV or only one search found the ion. Of 57 with a transition metal, 54 kept their ionisation energies and adiabatic affinity within 0.05 eV (about 0.5% of an ionisation energy), and in none a value changed by over 0.2 eV or only one search found the ion.", "check_in_a_second_code": "Psi4 1.11 repeated ωB97M-V's single points for 56 small molecules drawn at random, from its own first guess and with no search for the electronic state. Of 99 adiabatic ionisation energies and affinities, 88 agree within 0.02 eV (about 0.2% of an ionisation energy, or 1% of an affinity), and 9 differ by over 0.1 eV. In 8 of those Psi4's total energies are the higher, as they would be if it stopped in a higher state. The median difference is 0.3 meV. ", "ionisation": {"vertical_ionisation_energy": {"eV": {"ωB97M-V": 9.56, "PBE0-D3(BJ)": 8.98, "r²SCAN-D4": 8.49, "B2GP-PLYP-D3(BJ)": 9.44}, "agreement": "They agree on its sign, and span 1.07 eV (11% of ωB97M-V's).", "of_which_eV": {"spin–orbit": 0.0}}, "adiabatic_ionisation_energy": {"eV": {"ωB97M-V": 8.6, "PBE0-D3(BJ)": 8.42, "r²SCAN-D4": 8.26, "B2GP-PLYP-D3(BJ)": 8.58}, "agreement": "They agree on its sign, and span 0.34 eV (4% of ωB97M-V's).", "of_which_eV": {"zero-point": -0.01, "spin–orbit": 0.0}}, "the_ion's_relaxation_from_the_neutral's_structure_in_ωB97M-V_eV": -0.95, "the_orbital_that_is_emptied_in_ωB97M-V": {"percent_on": {"O 2p": 79, "H 1s": 14, "C 2p": 6}, "rms_radius_Å": 2.3, "without_that_electron_it_is_a": "doublet"}}, "attachment": {"adiabatic_electron_affinity": {"eV": {"ωB97M-V": 0.34, "PBE0-D3(BJ)": 0.56, "r²SCAN-D4": 0.71, "B2GP-PLYP-D3(BJ)": 0.3}, "agreement": "They agree on its sign, and span 0.41 eV (121% of ωB97M-V's).", "of_which_eV": {"zero-point": 0.03, "spin–orbit": 0.0}}, "anion's_vertical_detachment_energy": {"eV": {"ωB97M-V": 1.66, "PBE0-D3(BJ)": 1.75, "r²SCAN-D4": 1.69, "B2GP-PLYP-D3(BJ)": 1.5}, "agreement": "They agree on its sign, and span 0.25 eV (15% of ωB97M-V's).", "of_which_eV": {"spin–orbit": 0.0}}, "the_extra_electron's_orbital_in_the_relaxed_anion_in_ωB97M-V": {"percent_on": {"C 2p": 50, "O 2p": 27, "Zr 4d": 17, "beyond the free atoms' filled and partly filled shells": 4}, "rms_radius_Å": 1.7, "without_that_electron_it_is_a": "singlet"}, "notes": ["At the neutral's structure, Zr(OMe)4(CO)⁻ isn't bound in these calculations, so no vertical affinity is given."]}, "breaking": {"a_threshold_is": "The least energy that an electron has to bring, for two parts at rest in their lowest forms. An ion can appear later than that, since no barrier or rate of breaking is calculated, and attachment happens only at the molecule's resonances, which aren't calculated either. A negative threshold means that the step gives out energy. To break a bond into neutrals or an ion pair, an electron usually has to excite the molecule first, which can take several eV more than the energy given. Only the breaks that are listed were calculated, and another, such as one within a ligand or the loss of H2 or HX, may need less.", "breaks": [{"parts": [{"species": "Zr(OMe)3(CO)", "name": "carbonyltrimethoxozirconium", "spins": {"Zr(OMe)3(CO)": "doublet", "Zr(OMe)3(CO)⁺": "singlet", "Zr(OMe)3(CO)⁻": "triplet"}, "in_ωB97M-V_eV": {"adiabatic ionisation energy": 5.43, "adiabatic electron affinity": 0.84}}, {"species": "OCH3", "name": "methoxy radical", "spins": {"OCH3": "doublet", "OCH3⁺": "singlet", "OCH3⁻": "singlet"}, "in_ωB97M-V_eV": {"adiabatic ionisation energy, to OCH3⁺ (rearranged)": 7.17, "adiabatic electron affinity": 1.46}, "notes": ["OCH3⁺ has 1 stretched or broken C–H bond (1.89 Å) and 1 new O–H contact at a bonding distance (0.98 Å).", "In the search's def2-SVP, the lowest form with the neutral's bonds is a triplet 3.5 eV higher, which may not be a minimum."]}], "thresholds": [{"bond dissociation energy at 0 K": "Zr(OMe)4(CO) → Zr(OMe)3(CO) + OCH3", "eV": {"ωB97M-V": 4.43, "PBE0-D3(BJ)": 4.02, "r²SCAN-D4": 3.94, "B2GP-PLYP-D3(BJ)": 4.47}, "agreement": "They agree on its sign, and span 0.53 eV (12% of ωB97M-V's).", "of_which_eV": {"zero-point": -0.11, "spin–orbit": 0.0}}, {"dissociative ionisation": "e⁻ + Zr(OMe)4(CO) → Zr(OMe)3(CO)⁺ + OCH3 + 2 e⁻", "eV": {"ωB97M-V": 9.85, "PBE0-D3(BJ)": 9.66, "r²SCAN-D4": 9.61, "B2GP-PLYP-D3(BJ)": 9.8}, "agreement": "They agree on its sign, and span 0.24 eV (2% of ωB97M-V's).", "of_which_eV": {"zero-point": -0.06, "spin–orbit": 0.0}, "dissociation_energy_of_Zr(OMe)4(CO)⁺_into_these_in_ωB97M-V_eV": 1.25}, {"dissociative ionisation": "e⁻ + Zr(OMe)4(CO) → Zr(OMe)3(CO) + OCH3⁺ (rearranged) + 2 e⁻", "eV": {"ωB97M-V": 11.6, "PBE0-D3(BJ)": 11.38, "r²SCAN-D4": 11.38, "B2GP-PLYP-D3(BJ)": 11.64}, "agreement": "They agree on its sign, and span 0.26 eV (2% of ωB97M-V's).", "of_which_eV": {"zero-point": 0.0, "spin–orbit": 0.0}, "dissociation_energy_of_Zr(OMe)4(CO)⁺_into_these_in_ωB97M-V_eV": 3.0}, {"dissociative attachment": "e⁻ + Zr(OMe)4(CO) → Zr(OMe)3(CO)⁻ + OCH3", "eV": {"ωB97M-V": 3.59, "PBE0-D3(BJ)": 3.05, "r²SCAN-D4": 2.92, "B2GP-PLYP-D3(BJ)": 3.67}, "agreement": "They agree on its sign, and span 0.75 eV (21% of ωB97M-V's).", "of_which_eV": {"zero-point": -0.17, "spin–orbit": 0.0}, "dissociation_energy_of_Zr(OMe)4(CO)⁻_into_these_in_ωB97M-V_eV": 3.93}, {"dissociative attachment": "e⁻ + Zr(OMe)4(CO) → Zr(OMe)3(CO) + OCH3⁻", "eV": {"ωB97M-V": 2.97, "PBE0-D3(BJ)": 2.64, "r²SCAN-D4": 2.56, "B2GP-PLYP-D3(BJ)": 2.97}, "agreement": "They agree on its sign, and span 0.41 eV (14% of ωB97M-V's).", "of_which_eV": {"zero-point": -0.14, "spin–orbit": 0.0}, "dissociation_energy_of_Zr(OMe)4(CO)⁻_into_these_in_ωB97M-V_eV": 3.3}, {"ion pair": "e⁻ + Zr(OMe)4(CO) → Zr(OMe)3(CO)⁺ + OCH3⁻ + e⁻", "eV": {"ωB97M-V": 8.39, "PBE0-D3(BJ)": 8.28, "r²SCAN-D4": 8.23, "B2GP-PLYP-D3(BJ)": 8.3}, "agreement": "They agree on its sign, and span 0.16 eV (2% of ωB97M-V's).", "of_which_eV": {"zero-point": -0.08, "spin–orbit": 0.0}}]}, {"parts": [{"species": "Zr(OMe)4", "name": "tetramethoxozirconium", "spins": {"Zr(OMe)4": "singlet", "Zr(OMe)4⁺": "doublet", "Zr(OMe)4⁻": "doublet"}, "in_ωB97M-V_eV": {"adiabatic ionisation energy": 9.0, "adiabatic electron affinity": -0.54}}, {"species": "CO", "name": "carbon monoxide", "spins": {"CO": "singlet", "CO⁺": "doublet"}, "in_ωB97M-V_eV": {"adiabatic ionisation energy": 14.21}, "notes": ["No form of CO⁻ was found that holds its electron and lies less than 1 eV above CO, in ωB97X-D3(BJ) and without zero-point energy."]}], "thresholds": [{"bond dissociation energy at 0 K": "Zr(OMe)4(CO) → Zr(OMe)4 + CO", "eV": {"ωB97M-V": 0.09, "PBE0-D3(BJ)": 0.1, "r²SCAN-D4": 0.12, "B2GP-PLYP-D3(BJ)": 0.1}, "agreement": "They agree on its sign, and span 0.03 eV (33% of ωB97M-V's).", "of_which_eV": {"zero-point": -0.03, "spin–orbit": 0.0}}, {"dissociative ionisation": "e⁻ + Zr(OMe)4(CO) → Zr(OMe)4⁺ + CO + 2 e⁻", "eV": {"ωB97M-V": 9.09, "PBE0-D3(BJ)": 8.93, "r²SCAN-D4": 8.77, "B2GP-PLYP-D3(BJ)": 9.14}, "agreement": "They agree on its sign, and span 0.37 eV (4% of ωB97M-V's).", "of_which_eV": {"zero-point": -0.07, "spin–orbit": 0.0}, "dissociation_energy_of_Zr(OMe)4(CO)⁺_into_these_in_ωB97M-V_eV": 0.49}, {"dissociative ionisation": "e⁻ + Zr(OMe)4(CO) → Zr(OMe)4 + CO⁺ + 2 e⁻", "eV": {"ωB97M-V": 14.3, "PBE0-D3(BJ)": 14.08, "r²SCAN-D4": 13.95, "B2GP-PLYP-D3(BJ)": 14.13}, "agreement": "They agree on its sign, and span 0.35 eV (2% of ωB97M-V's).", "of_which_eV": {"zero-point": -0.02, "spin–orbit": 0.0}, "dissociation_energy_of_Zr(OMe)4(CO)⁺_into_these_in_ωB97M-V_eV": 5.7}, {"dissociative attachment": "e⁻ + Zr(OMe)4(CO) → Zr(OMe)4⁻ + CO", "eV": {"ωB97M-V": 0.63, "PBE0-D3(BJ)": 0.6, "r²SCAN-D4": 0.47, "B2GP-PLYP-D3(BJ)": 0.73}, "agreement": "They agree on its sign, and span 0.26 eV (41% of ωB97M-V's).", "of_which_eV": {"zero-point": -0.1, "spin–orbit": 0.0}, "dissociation_energy_of_Zr(OMe)4(CO)⁻_into_these_in_ωB97M-V_eV": 0.96}, {"ion pair": "e⁻ + Zr(OMe)4(CO) → Zr(OMe)4⁻ + CO⁺ + e⁻", "eV": {"ωB97M-V": 14.84, "PBE0-D3(BJ)": 14.57, "r²SCAN-D4": 14.3, "B2GP-PLYP-D3(BJ)": 14.75}, "agreement": "They agree on its sign, and span 0.54 eV (4% of ωB97M-V's).", "of_which_eV": {"zero-point": -0.1, "spin–orbit": 0.0}}]}], "notes": ["In ωB97M-V the lowest dissociative ionisation here is e⁻ + Zr(OMe)4(CO) → Zr(OMe)4⁺ + CO + 2 e⁻, at 9.09 eV. It's the lowest in the other methods too.", "In ωB97M-V the lowest dissociative attachment here is e⁻ + Zr(OMe)4(CO) → Zr(OMe)4⁻ + CO, at 0.63 eV. It's the lowest in the other methods too."]}, "structures": [{"species": "Zr(OMe)4(CO)", "spin": "singlet", "in_ωB97X-D3(BJ)": {"parts": [{"part": "Zr", "count": 1, "Hirshfeld_charge_e": 0.81}, {"part": "OMe", "count": 3, "distances_Å": {"Zr–O": 1.938}, "Hirshfeld_charge_e": -0.23}, {"part": "OMe", "count": 1, "distances_Å": {"Zr–O": 1.927}, "Hirshfeld_charge_e": -0.22}, {"part": "CO", "count": 1, "distances_Å": {"Zr–C": 2.97}, "Hirshfeld_charge_e": 0.11}], "angles_degrees": {"C–Zr–O": [67, 77, 174], "O–Zr–O": [106, 107, 112, 113]}, "zero_point_energy_eV": 4.683, "atoms_Å": "Zr 0.000 0.000 0.000; C -1.880 1.343 2.370; O -1.117 0.932 1.280; H -1.430 2.228 2.855; H -2.905 1.610 2.055; H -1.954 0.541 3.129; C 0.547 2.183 -2.439; O 0.303 1.231 -1.452; H 1.630 2.384 -2.533; H 0.040 3.136 -2.200; H 0.177 1.835 -3.420; C -1.548 -2.629 -1.351; O -0.899 -1.549 -0.757; H -1.773 -3.413 -0.604; H -2.501 -2.314 -1.811; H -0.920 -3.082 -2.139; C 2.837 -0.936 1.424; O 1.747 -0.452 0.706; H 3.523 -1.501 0.766; H 3.408 -0.107 1.880; H 2.511 -1.612 2.237; C -0.608 -2.097 2.014; O -1.031 -3.097 2.316"}}, {"species": "Zr(OMe)4(CO)⁺", "spin": "doublet", "⟨S²⟩_in_ωB97M-V": 0.75, "starts_relaxed": {"by the learned potential": 35, "by DFT": 3}, "in_ωB97X-D3(BJ)": {"parts": [{"part": "Zr", "count": 1, "Hirshfeld_charge_e": 0.82, "Hirshfeld_spin": 0.0}, {"part": "OMe", "count": 3, "distances_Å": {"Zr–O": 1.902}, "Hirshfeld_charge_e": -0.12, "Hirshfeld_spin": 0.02}, {"part": "OMe", "count": 1, "distances_Å": {"Zr–O": 2.259}, "Hirshfeld_charge_e": 0.32, "Hirshfeld_spin": 0.96}, {"part": "CO", "count": 1, "distances_Å": {"Zr–C": 2.53}, "Hirshfeld_charge_e": 0.24, "Hirshfeld_spin": 0.0}], "angles_degrees": {"C–Zr–O": [86, 87, 179], "O–Zr–O": [92, 93, 94, 119, 121]}, "zero_point_energy_eV": 4.675, "atoms_Å": "Zr 0.000 0.000 0.000; C -1.889 2.178 1.635; O -1.056 1.273 0.939; H -2.386 2.850 0.918; H -2.660 1.623 2.193; H -1.291 2.775 2.341; C 1.723 1.983 -2.035; O 0.517 1.483 -1.624; H 1.816 1.747 -3.121; H 2.585 1.618 -1.456; H 1.644 3.093 -2.038; C -1.417 -2.133 -2.104; O -0.787 -1.221 -1.226; H -0.686 -2.873 -2.466; H -2.232 -2.655 -1.578; H -1.840 -1.589 -2.963; C 3.109 -0.572 1.005; O 1.814 -0.268 0.528; H 3.724 -0.984 0.190; H 3.588 0.337 1.401; H 3.046 -1.318 1.812; C -0.602 -1.649 1.822; O -0.863 -2.379 2.629"}}, {"species": "Zr(OMe)4(CO)⁻", "spin": "doublet", "⟨S²⟩_in_ωB97M-V": 0.75, "starts_relaxed": {"by the learned potential": 35, "by DFT": 3}, "in_ωB97X-D3(BJ)": {"parts": [{"part": "Zr", "count": 1, "Hirshfeld_charge_e": 0.69, "Hirshfeld_spin": 0.21}, {"part": "OMe", "count": 1, "distances_Å": {"Zr–O": 1.995}, "Hirshfeld_charge_e": -0.32, "Hirshfeld_spin": 0.02}, {"part": "OMe", "count": 2, "distances_Å": {"Zr–O": 2.009}, "Hirshfeld_charge_e": -0.34, "Hirshfeld_spin": 0.02}, {"part": "OMe", "count": 1, "distances_Å": {"Zr–O": 2.02}, "Hirshfeld_charge_e": -0.32, "Hirshfeld_spin": 0.02}, {"part": "CO", "count": 1, "distances_Å": {"Zr–C": 2.284}, "Hirshfeld_charge_e": -0.35, "Hirshfeld_spin": 0.71}], "angles_degrees": {"C–Zr–O": [80, 81, 121, 126], "O–Zr–O": [92, 98, 112, 161]}, "zero_point_energy_eV": 4.651, "atoms_Å": "Zr 0.000 0.000 0.000; C 1.361 1.848 -2.348; O 1.003 0.796 -1.530; H 0.643 2.691 -2.282; H 2.363 2.248 -2.083; H 1.405 1.534 -3.412; C 1.696 -0.517 2.593; O 1.561 -0.286 1.231; H 2.339 -1.401 2.788; H 2.168 0.348 3.106; H 0.717 -0.701 3.082; C -2.222 0.348 2.380; O -1.333 -0.238 1.500; H -2.897 -0.409 2.834; H -2.863 1.107 1.885; H -1.700 0.862 3.216; C -1.520 -2.690 -0.601; O -0.587 -1.701 -0.888; H -1.035 -3.685 -0.509; H -2.281 -2.772 -1.405; H -2.055 -2.487 0.349; C -1.078 2.011 -0.105; O -1.665 3.036 -0.187"}}], "run_times": ["ωB97X-D3(BJ) relaxations of a neutral species, with its vibrations, and its single points in four functionals and with spin–orbit coupling, and its ions at that structure, its Hartree–Fock orbitals and its dipole in small fields, in PySCF (23 atoms): 1,823 s on 16 vCPUs (AMD EPYC).", "search over the ions' shapes, conformers and spins, with the learned potential OrbMol-v2, 4 runs (5 to 23 atoms): 34 to 248 s each on 4 vCPUs (AMD EPYC).", "ωB97X-D3(BJ) relaxations of a cation, with its vibrations, and its single points in four functionals and with spin–orbit coupling, in PySCF (23 atoms): 2,101 s on 16 vCPUs (AMD EPYC).", "ωB97X-D3(BJ) relaxations of an anion, with its vibrations, and its single points in four functionals and with spin–orbit coupling, in PySCF (23 atoms): 2,914 s on 16 vCPUs (AMD EPYC).", "search over shapes, conformers and spins, with the learned potential OrbMol-v2 (18 atoms): 45 s on 4 vCPUs (AMD EPYC).", "ωB97X-D3(BJ) relaxations of a neutral species, with its vibrations, and its single points in four functionals and with spin–orbit coupling, and its ions at that structure, its Hartree–Fock orbitals and its dipole in small fields, in PySCF, 2 runs (18 to 21 atoms): 1,840 to 2,504 s each on 8 vCPUs (AMD EPYC).", "ωB97X-D3(BJ) relaxations of a cation, with its vibrations, and its single points in four functionals and with spin–orbit coupling, in PySCF, 2 runs (18 to 21 atoms): 1,436 to 2,028 s each on 8 vCPUs (AMD EPYC).", "ωB97X-D3(BJ) relaxations of an anion, with its vibrations, and its single points in four functionals and with spin–orbit coupling, in PySCF, 2 runs (18 to 21 atoms): 2,373 to 2,733 s each on 8 vCPUs (AMD EPYC).", "ωB97X-D3(BJ) relaxations of a neutral species, with its vibrations, and its single points in four functionals and with spin–orbit coupling, and its ions at that structure, its Hartree–Fock orbitals and its dipole in small fields, in PySCF, 2 runs (2 to 5 atoms): 21 to 64 s each on 4 vCPUs (AMD EPYC).", "ωB97X-D3(BJ) relaxations of a cation, with its vibrations, and its single points in four functionals and with spin–orbit coupling, in PySCF, 2 runs (2 to 5 atoms): 26 to 71 s each on 4 vCPUs (AMD EPYC).", "ωB97X-D3(BJ) relaxations of an anion, with its vibrations, and its single points in four functionals and with spin–orbit coupling, in PySCF (5 atoms): 70 s on 4 vCPUs (AMD EPYC).", "ωB97X-D3(BJ) relaxations of an anion, in PySCF (2 atoms): 14 s on 4 vCPUs (AMD EPYC)."]}